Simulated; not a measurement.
{"formula": "Nb3CTe3", "space_group": "P2_1/m", "property": "band gap", "method": {"name": "HSE06, without phonons or spin–orbit coupling, but for the values that name the coupling", "program": "dft", "known_error": "In our tests HSE06 closed several narrow gaps, of up to 0.3 eV, and an optical one of 0.75 eV. A zero can also be false where the real crystal has a lower symmetry."}, "notes": ["The calculation keeps the crystal's symmetry, so it could miss a gap that needs orbitals or charges to order, or atoms to pair."], "values": {"band_gap_eV": 0.0, "band_gap_with_spin_orbit_eV": 0.0}, "structure": {"cell": {"a": 7.793, "b": 3.513, "c": 10.85, "beta": 91.89}, "sites": [["Nb", "2e", 0.0809, 0.25, 0.4049], ["Nb", "2e", 0.1212, 0.25, 0.8041], ["Nb", "2e", 0.7131, 0.25, 0.3803], ["C", "2e", 0.1034, 0.25, 0.6045], ["Te", "2e", 0.1355, 0.25, 0.1291], ["Te", "2e", 0.6148, 0.25, 0.6249], ["Te", "2e", 0.6177, 0.25, 0.1314]], "relaxed_in": "r²SCAN", "starting_structure": "a calculated one from the Alexandria database"}, "ground_state": {"method": "r²SCAN", "program": "dft", "energy_above_hull_meV_per_atom": 56, "band_gap_eV": 0.0, "band_gap_with_spin_orbit_eV": 0.0, "magnetic_order": "none"}, "notes_on_the_results": {"notes": ["When HSE06 is made self-consistent with spin–orbit coupling, there is still no gap."]}, "run_times": {"this_property": ["HSE06 single point with band energies (14 atoms, 48 k-points, bands at 9 k-points): 90 s on 16 vCPUs (Intel Xeon).", "HSE06 single point (14 atoms, 48 k-points): 35 s on 16 vCPUs (Intel Xeon).", "r²SCAN+SOC single point with band energies (14 atoms, 96 k-points, with a search for the band edges over many further k-points): 18 s on 16 vCPUs (AMD EPYC).", "HSE06+SOC single point with band energies (14 atoms, 48 k-points, bands at 4 k-points): 7.9 min on 32 vCPUs (Intel Xeon).", "Together these used 4.9 vCPU-hours."]}}